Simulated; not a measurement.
{"formula": "CsMgRuCl6", "space_group": "P312", "property": "band gap", "method": {"name": "HSE06, without phonons or spin–orbit coupling", "program": "dft", "known_error": "In our one test on a magnet of a 4d or 5d metal HSE06's gap was about 2 eV wider than the measured one, and in 44 magnetic insulators of 3d metals it missed by 0.7 eV on average."}, "notes": ["Whether the gap is direct is judged in the zone of the magnetic cell, which is 4 times as large as the crystal's primitive cell and folds its bands.", "An atomic sphere holds only a third to three quarters of a 4d or 5d ion's spin.", "The remaining notes are on the crystal's structure and ground state.", "r²SCAN+rVV10 can choose the wrong magnetic order, or give one to a crystal that really has none."], "caution": "The crystal's structure or ground state is in some doubt; see the notes after the results.", "structure": {"cell": {"a": 6.266, "c": 7.839}, "sites": [["Cs", "1a", 0, 0, 0], ["Mg", "1d", "1/3", "2/3", 0.5], ["Ru", "1f", "2/3", "1/3", 0.5], ["Cl", "6l", 0.3713, 0.0142, 0.3239]], "relaxed_in": "r²SCAN+rVV10", "starting_structure": "a calculated one from the Alexandria database"}, "values": {"band_gap_eV": 2.17, "gap_type": "indirect, but nearly direct", "least_direct_gap_eV": 2.18, "sizes_of_the_largest_moments_within_atomic_spheres_μB": {"Ru": 0.76}}, "ground_state": {"method": "r²SCAN+rVV10", "program": "dft", "energy_above_hull_meV_per_atom": 52, "band_gap_eV": 0.67, "magnetic_order": "antiferromagnetic", "kind_of_order_is_decided_in_this_method": false}, "notes_on_the_results": {"notes": ["The remaining notes are on the crystal's structure and ground state.", "The magnetic order is undecided, since the lowest states are too close to rank with confidence.", "In its magnetic order, a distortion strains the crystal by up to 0.3% and shifts atoms by up to 0.03 Å, which is averaged out in the structure that is given.", "The ground state leaves out spin–orbit coupling, which is strong on Ru, and can change or remove the moments, and with them the order and any gap."]}, "run_times": {"this_property": ["HSE06 single point with band energies (36 atoms, 9 k-points, bands at 6 k-points, spin-polarised): 5.5 min on 32 vCPUs (Intel Xeon)."]}}